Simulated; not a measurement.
{"formula": "C5H11F3N2", "space_group": "P-1", "property": "Bader charges", "method": {"name": "r²SCAN+rVV10, with Bader's analysis of the density", "program": "our DFT code", "known_error": "In our tests on over 100 crystals, our DFT code's and VASP's mean charges of an element differed by 0.01 e in the median, and by about 0.3 e at most, in perchlorates, where our DFT code's match a calculation with all the electrons."}, "notes": ["Sites are numbered by element in the order of the structure's list, and are given only where an element's atoms differ by 0.05 e or more.", "A Bader charge is not an oxidation state: in a salt it's usually smaller, and in an alloy it also counts how the atoms share the space.", "Our own script averages the atoms' charges, and gives any maximum of the density on a bond between two like atoms of a non-metal or metalloid to those atoms.", "The remaining notes are on the crystal's structure and ground state.", "In a crystal of molecules, the gap in r²SCAN+rVV10 was typically 35 to 45% narrower than by G₀W₀ in our tests."], "caution": "The crystal's structure or ground state is in some doubt; see the notes after the results.", "values": {"mean_charges_e": {"C": 0.49, "H": 0.24, "N": -1.34, "F": -0.8}, "charges_of_unlike_sites_e": {"C1": 0.29, "C2": 1.08, "C3": 0.39, "C4": 0.39, "C5": 0.29, "H1": 0.12, "H2": 0.74, "H3": 0.1, "H4": 0.08, "H5": 0.23, "H6": 0.18, "H7": 0.11, "H8": 0.08, "H9": 0.19, "H10": 0.09, "H11": 0.74}, "mean_basin_volumes_Å3": {"C": 9.4, "H": 4.6, "N": 10.8, "F": 17.3}}, "structure": {"cell": {"a": 6.925, "b": 8, "c": 8.05, "alpha": 101.41, "beta": 112.71, "gamma": 112.95}, "sites": [["C", "2i", 0.0025, 0.1189, 0.2251], ["C", "2i", 0.1731, 0.3738, 0.5547], ["C", "2i", 0.2358, 0.4914, 0.3426], ["C", "2i", 0.3472, 0.6488, 0.5162], ["C", "2i", 0.404, 0.6894, 0.8531], ["H", "2i", 0.0971, 0.9812, 0.7258], ["H", "2i", 0.1064, 0.7721, 0.1538], ["H", "2i", 0.1209, 0.8932, 0.917], ["H", "2i", 0.1362, 0.0843, 0.2155], ["H", "2i", 0.1106, 0.2735, 0.6188], ["H", "2i", 0.2184, 0.483, 0.2017], ["H", "2i", 0.2745, 0.6173, 0.8967], ["H", "2i", 0.4348, 0.8371, 0.869], ["H", "2i", 0.4512, 0.8068, 0.5593], ["H", "2i", 0.4229, 0.2992, 0.0558], ["H", "2i", 0.457, 0.0884, 0.6746], ["N", "2i", 0.129, 0.3221, 0.3703], ["N", "2i", 0.3055, 0.5722, 0.6458], ["F", "2i", 0.0713, 0.311, 0.8877], ["F", "2i", 0.331, 0.8817, 0.1903], ["F", "2i", 0.2933, 0.0579, 0.5722]], "relaxed_in": "r²SCAN+rVV10", "starting_structure": "a measured one from the Crystallography Open Database"}, "ground_state": {"method": "r²SCAN+rVV10", "program": "our DFT code", "energy_above_hull_meV_per_atom": 186, "magnetic_order": "none"}, "notes_on_the_results": {"notes": ["The remaining notes are on the crystal's structure and ground state.", "The crystal's relaxation moved far from the starting structure.", "Its volume ends 8% smaller than in the measured structure from which it began. The calculation leaves out thermal and zero-point expansion."]}, "run_times": {"this_property": ["Our DFT code, r²SCAN+rVV10 single point with Bader charges (42 atoms, 120 k-points): 34 s on 16 vCPUs (Intel Xeon)."]}}